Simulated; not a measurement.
{"formula": "SrNi6As2", "space_group": "P4/mmm", "property": "magnetic ground state among collinear orders", "method": {"name": "r²SCAN", "program": "dft", "known_error": "On metals of V to Ni other than oxides and halides in our tests, it told rightly whether a magnet has a net moment or is an antiferromagnet in 82 of 96, made strong magnets' net moments 14% too large on average, and gave moments to 13 of 22 that have no magnetic order. Its competing phases and elements may have used any of our builds. Put on one zero, their energies agreed within 0.13 meV per atom in nine of ten, but about one magnetic run in fifty ended in another state."}, "notes": ["The moments are spins alone, and a site's is that within a sphere whose radius is about 0.4 of its atom's shortest bond.", "A label such as Ni1 counts that element's sites, in the structure's order.", "Moments that are too large can reverse the polarisation's sign, as they do in iron.", "In our tests r²SCAN made most magnetic metals' net moments too large, a few by over half. A weak moment can be several times too large, and even a large one may not be real."], "caution": "Some of these results are doubtful; see the notes after them.", "values": {"magnetic_order": "ferromagnetic", "kind_of_order_is_decided_in_this_method": true, "net_moment_μB_per_formula_unit": 2.08, "magnetisation_T": 0.18, "site_moments_μB": {"Ni1": 0.86, "Ni2": 0.28, "Ni3": 0.27}, "spin_polarisation_at_fermi_level_percent": -23, "list_of_orders": [{"order": "parallel spins", "energy_meV_per_magnetic_atom": 0}, {"order": "spins opposed in none of the Ni1–Ni1 pairs at 4.02 Å and all of the Ni3–Ni3 pairs at 5.62 Å", "energy_meV_per_magnetic_atom": 2.4}, {"order": "spins opposed in 1/4 of the Ni1–Ni1 pairs at 4.02 Å and none of the Ni3–Ni3 pairs at 5.62 Å (0.2 to 0.9 μB on only 3/4 of the Ni)", "energy_meV_per_magnetic_atom": 18.0}]}, "structure": {"cell": {"a": 4.02, "c": 8.316}, "sites": [["Sr", "1a", 0, 0, 0], ["Ni", "1b", 0, 0, 0.5], ["Ni", "1d", 0.5, 0.5, 0.5], ["Ni", "4i", 0, 0.5, 0.3379], ["As", "2h", 0.5, 0.5, 0.1988]], "relaxed_in": "r²SCAN", "starting_structure": "a calculated one from the Alexandria database"}, "ground_state": {"method": "r²SCAN", "program": "dft", "energy_above_hull_meV_per_atom": 93}, "notes_on_the_results": {"notes": ["By their coarse meshes of k-points, the list's energies can be several meV off.", "The polarisation is averaged over about 0.1 eV, and is negative since it favours the minority spin.", "This is the lowest state found from eight collinear starts. The list's distances and energies, per magnetic atom, are from rougher runs with fewer k-points, on the structure relaxed from parallel spins. With the full k-points, and relaxed only where that promised a gain, the best other state lies 5.9 meV per magnetic atom higher. The list leaves out further states, from +40 up. The atoms that count as magnetic here are 1/6 of the Ni."]}}